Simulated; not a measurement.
{"formula": "TlZr2(PO4)3", "space_group": "R-3c", "property": "relaxed structure and formation energy", "method": {"name": "r²SCAN", "program": "our DFT code", "known_error": "On oxides and halides in our tests, it missed measured formation enthalpies by 0.07 eV per atom and volumes by 1% on average. Its competing phases and elements may have used any of our builds. Put on one zero, their energies agreed within 0.13 meV per atom in nine of ten, but about one magnetic run in fifty ended in another state."}, "notes": ["A learned potential took the relaxation's first steps, and DFT finished it. No distortion of lower symmetry was looked for, except any that an order of spins or orbitals brings, so the crystal may be unstable against one.", "The values with spin–orbit coupling rest on a further run, with no atom moved. All the others leave it out. In our tests on six compounds, our DFT code and VASP differed by 0.01 eV per atom on average in the coupling's effect on the formation energy.", "The hull is built from a list of measured and predicted phases of these elements, in the same method. Most of those were relaxed by a learned potential and then loosely by DFT, which in a few left the potential's cell as it was.", "In our tests the cohesive energies of 22 transition metals missed by 0.4 eV per atom on average, and a compound carries its elements' errors in proportion.", "Without spin–orbit coupling, which lowers free atoms of Tl, Pb, Bi and Po, the cohesive energy is too high.", "A label such as O1 counts that element's sites, in the structure's order.", "Through its 6 O, Tl shares faces with 2 Zr, and corners with 6 P. Through its 6 O, Zr shares a face with 1 Tl, and corners with 6 P. Through its 4 O, P shares corners with 2 Tl and 4 Zr.", "Our list of phases has no other structure of this formula, so none was compared.", "The gap in r²SCAN is typically 20 to 30% too narrow, by our tests.", "With spin–orbit coupling a gap in r²SCAN is usually too narrow, so it needn't be nearer the real one than the gap without."], "structure": {"cell": {"a": 8.724, "c": 24.451}, "sites": [["Tl", "6b", 0, 0, 0], ["Zr", "12c", 0, 0, 0.1509], ["P", "18e", 0.285, 0, 0.25], ["O", "36f", 0.0264, 0.2016, 0.9009], ["O", "36f", 0.0525, 0.2132, 0.2006]], "relaxed_in": "r²SCAN", "before_relaxation": {"source": "a guess, made by putting other elements into another crystal's structure, and relaxing or resizing it with learned potentials", "space_group": "R-3c", "cell": {"a": 8.714, "c": 24.497}, "sites": [["Tl", "6b", 0, 0, 0], ["Zr", "12c", 0, 0, 0.1507], ["P", "18e", 0.2851, 0, 0.25], ["O", "36f", 0.0268, 0.201, 0.9015], ["O", "36f", 0.0506, 0.2124, 0.2004]]}}, "values": {"formation_energy_eV_per_atom": -2.84, "energy_above_hull_meV_per_atom": 0, "cohesive_energy_eV_per_atom": 6.05, "band_gap_eV": 5.03, "gap_is_direct": false, "least_direct_gap_eV": 5.11, "density_g_per_cm3": 4.15, "volume_Å3_per_atom": 14.92, "magnetic_order": "none", "formation_energy_with_spin_orbit_eV_per_atom": -2.829, "band_gap_with_spin_orbit_eV": 4.93, "least_direct_gap_with_spin_orbit_eV": 4.99, "dimensions_of_bonding": 3, "is_polar": false, "nearest_neighbours_Å": {"P–O": 1.53, "Zr–O": 2.07, "Tl–O": 2.93}, "neighbours": {"Tl": "6 O at 2.93 Å", "Zr": "6 O (3 at 2.07 and 3 at 2.08 Å) [ZrO₆ octahedron, angles 87 to 96°]", "P": "4 O at 1.53 Å", "O1": "1 P at 1.53 Å, 1 Zr at 2.08 Å (P–O–Zr 157°) and 1 Tl at 2.93 Å", "O2": "1 P at 1.53 Å and 1 Zr at 2.07 Å (P–O–Zr 148°)"}, "shortest_distances_of_other_pairs_Å": {"Tl–Zr": 3.69}, "lowest_mixture_of_other_formulas": [{"formula": "Zr2O(PO4)2", "space_group": "Cmce", "share_of_atoms": 0.481, "formation_energy_eV_per_atom": -3.089, "structure_is_from": "the Materials Project"}, {"formula": "ZrP2O7", "space_group": "P2_1/c", "share_of_atoms": 0.37, "formation_energy_eV_per_atom": -2.859, "structure_is_by_analogy": true}, {"formula": "Tl3PO4", "space_group": "P6_3", "share_of_atoms": 0.148, "formation_energy_eV_per_atom": -1.68, "structure_is_from": "the Materials Project"}], "energy_above_that_mixture_meV_per_atom": -45}, "notes_on_the_results": {"notes": ["The formation energy is relative to hcp Tl, ω-Zr (lower in r²SCAN than its usual form), black P (measured enthalpies usually start from red P or else from white P, which lies higher) and O₂ molecules.", "The relaxed crystal is itself among the listed phases, one built by analogy with a form of CsZr₂P₃O₁₂.", "No moments survive from a start with parallel spins.", "The band gap is indirect, from Γ to a point near k = (0.23, 0, 0.64). At their nearest, the two edges' k-points lie 0.25 Å⁻¹ apart. The least direct gap lies at a point near k = (0.13, 0, 0.35). Here k is in the reciprocal axes of the conventional cell."]}, "run_times": {"relaxation_and_ground_state": ["The learned potential PET-MAD, first guess at the structure, which DFT may not use (36 atoms): 10 s on 4 vCPUs (Intel Xeon).", "Our DFT code, r²SCAN single point (36 atoms, 25 k-points, spin-polarised): 8 s on 16 vCPUs (Intel Xeon).", "Our DFT code, r²SCAN single point (36 atoms, 16 k-points): 9 s on 4 vCPUs (Intel Xeon).", "Our DFT code, r²SCAN relaxation, 2 runs (36 atoms): 8 s (25 k-points, 7 steps) and 8 s (108 k-points, 2 steps) on 16 vCPUs (AMD EPYC).", "Our DFT code, r²SCAN single point with band energies, 3 runs (36 atoms, 25 k-points): from 7 s (bands at 11 k-points) to 27 s (bands at 20 k-points) on 16 vCPUs (Intel Xeon), summing to 48 s.", "Our DFT code, r²SCAN+SOC single point with band energies, 2 runs (36 atoms, 16 k-points): 20 s (bands at 10 k-points) and 23 s (with a search for the band edges over many further k-points) on 16 vCPUs (Intel Xeon).", "Together these used 32 vCPU-minutes."]}}